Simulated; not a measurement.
{"formula": "Gd5O4(TeO3)2Cl3", "space_group": "C2/m", "property": "relaxed structure and formation energy", "method": {"name": "r²SCAN", "program": "dft", "known_error": "On oxides and halides in our tests, it missed measured formation enthalpies by 0.07 eV per atom and volumes by 1% on average. Its competing phases and elements may have used any of our builds. Put on one zero, their energies agreed within 0.13 meV per atom in nine of ten, but about one magnetic run in fifty ended in another state."}, "notes": ["A learned potential took the relaxation's first steps, and DFT finished it. No distortion of lower symmetry was looked for, except any that an order of spins or orbitals brings, so the crystal may be unstable against one.", "The values with spin–orbit coupling rest on a further run, with no atom moved and the spins started along c. All the others leave it out.", "The hull is built from a list of measured and predicted phases of these elements, in the same method. Most of those were relaxed by a learned potential and then loosely by DFT, which in a few left the potential's cell as it was.", "A label such as Gd1 counts that element's sites, in the structure's order.", "Our list of phases has no other structure of this formula, so none was compared.", "Its gap is called direct or indirect in the zone of the magnetic cell, which is twice as large as the crystal's primitive cell and folds its bands.", "The gap in r²SCAN is typically 20 to 30% too narrow, by our tests.", "r²SCAN can choose the wrong magnetic order, or give one to a crystal that really has none."], "caution": "Some of these results are doubtful; see the notes after them.", "structure": {"cell": {"a": 12.369, "b": 5.574, "c": 10.068, "beta": 89.74}, "sites": [["Gd", "2a", 0, 0, 0], ["Gd", "4i", 0.2897, 0, 0.1023], ["Gd", "4i", 0.4018, 0, 0.7732], ["Te", "4i", 0.0883, 0, 0.6713], ["Cl", "2d", 0, 0.5, 0.5], ["Cl", "4i", 0.1623, 0, 0.3451], ["O", "4i", 0.2322, 0, 0.7132], ["O", "8j", 0.0555, 0.2436, 0.798], ["O", "8j", 0.1448, 0.2535, 0.0573]], "relaxed_in": "r²SCAN", "before_relaxation": {"source": "a guess, made by putting other elements into another crystal's structure, and relaxing or resizing it with learned potentials", "space_group": "C2/m", "cell": {"a": 12.413, "b": 5.551, "c": 10.047, "beta": 90.11}, "sites": [["Gd", "2a", 0, 0, 0], ["Gd", "4i", 0.2903, 0, 0.1031], ["Gd", "4i", 0.4004, 0, 0.7733], ["Te", "4i", 0.087, 0, 0.6721], ["Cl", "2d", 0, 0.5, 0.5], ["Cl", "4i", 0.1629, 0, 0.347], ["O", "4i", 0.2292, 0, 0.7216], ["O", "8j", 0.053, 0.2439, 0.7982], ["O", "8j", 0.1454, 0.2532, 0.0572]]}}, "values": {"formation_energy_eV_per_atom": -2.851, "energy_above_hull_meV_per_atom": 0, "cohesive_energy_eV_per_atom": 5.7, "band_gap_eV": 3.79, "gap_is_direct": false, "least_direct_gap_eV": 4.06, "density_g_per_cm3": 6.26, "volume_Å3_per_atom": 17.35, "magnetic_order": "antiferromagnetic", "kind_of_order_is_decided_in_this_method": false, "net_moment_μB_per_formula_unit": 0.0, "formation_energy_with_spin_orbit_eV_per_atom": -2.845, "band_gap_with_spin_orbit_eV": 3.75, "dimensions_of_bonding": 3, "is_polar": false, "nearest_neighbours_Å": {"Te–O": 1.83, "Gd–O": 2.19, "Gd–Cl": 2.9}, "neighbours": {"Gd1": "8 O (4 at 2.36 and 4 at 2.54 Å) [GdO₈ cube]", "Gd2": "6 O (2 at 2.26, 2 at 2.33 and 2 at 2.59 Å) and 1 Cl at 2.90 Å [2 more O at 3.36 Å]", "Gd3": "5 O (1 at 2.19, 2 at 2.26 and 2 at 2.39 Å) and 3 Cl (1 at 3.00 and 2 at 3.13 Å)", "Te": "3 O (1 at 1.83 and 2 at 1.91 Å) and 1 Cl at 3.11 Å [TeO₃ trigonal pyramid]", "Cl1": "2 Gd at 3.00 Å (180° apart)", "Cl2": "3 Gd (1 at 2.90 and 2 at 3.13 Å) and 1 Te at 3.11 Å", "O1": "1 Te at 1.83 Å and 1 Gd at 2.19 Å", "O2": "1 Te at 1.91 Å and 3 Gd (1 at 2.39, 1 at 2.54 and 1 at 2.59 Å)", "O3": "4 Gd (2 at 2.26, 1 at 2.33 and 1 at 2.36 Å)"}, "shortest_distances_of_other_pairs_Å": {"Gd–Gd": 3.59}, "lowest_mixture_of_other_formulas": [{"formula": "Gd2TeO6", "space_group": "P2_12_12_1", "share_of_atoms": 0.45, "formation_energy_eV_per_atom": -2.719, "structure_is_from": "the Materials Project"}, {"formula": "GdOCl", "space_group": "P4/nmm", "share_of_atoms": 0.375, "formation_energy_eV_per_atom": -3.379, "structure_is_from": "the Materials Project"}, {"formula": "Gd(TeO3)Cl", "space_group": "Pnma", "share_of_atoms": 0.15, "formation_energy_eV_per_atom": -2.294, "structure_is_by_analogy": true}, {"formula": "Te", "share_of_atoms": 0.025}], "energy_above_that_mixture_meV_per_atom": -17}, "notes_on_the_results": {"notes": ["Through its 8 O, Gd1 shares edges with 10 Gd and 2 Te. Through its 1 Cl and 6 O, Gd2 shares edges with 9 Gd, and corners with 3 Te. Through its 3 Cl and 5 O, Gd3 shares edges with 6 Gd and 2 Te, and corners with 3 Gd and 1 Te. Through its 1 Cl and 3 O, Te shares edges with 3 Gd, and corners with 4 Gd.", "The formation energy is relative to ferromagnetic hcp Gd, trigonal Te, Cl₂ molecules and O₂ molecules.", "The relaxed crystal is itself among the listed phases, one built by analogy with a form of Nd₅Te₂Cl₃O₁₀.", "The magnetic order is undecided, since the lowest states are too close to rank with confidence."]}, "run_times": {"relaxation_and_ground_state": ["The learned potential PET-OMat, first guess at the structure, which DFT may not use (20 atoms): 15 s on 4 vCPUs (AMD EPYC).", "r²SCAN single point, 13 runs (20 atoms, spin-polarised): from 18 s (16 k-points, light settings) to 38 s (30 k-points) on 4 vCPUs (Intel Xeon), summing to 5.7 min.", "r²SCAN single point, 25 runs (spin-polarised): from 9 s (40 atoms, 12 k-points, light settings) to 45 s (40 atoms, 60 k-points) on 16 vCPUs (Intel Xeon), summing to 6.9 min.", "r²SCAN relaxation (20 atoms, 30 k-points, spin-polarised, 8 steps): 26 s on 16 vCPUs (Intel Xeon).", "r²SCAN single point with band energies, 4 runs (40 atoms, spin-polarised): from 27 s (12 k-points, bands at 12 k-points) to 1.9 min (60 k-points, bands at 45 k-points) on 16 vCPUs, summing to 4.3 min.", "r²SCAN+SOC single point with band energies (40 atoms, 12 k-points, bands at 12 k-points): 2.7 min on 16 vCPUs (Intel Xeon).", "Together these used 4.2 vCPU-hours."]}}